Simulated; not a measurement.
{"formula": "Sr2Zr3O8", "space_group": "C2/m", "property": "doping limits", "method": {"name": "r²SCAN supercells of the charged native defects, at one k-point, corrected for their size, and set against HSE06's band edges", "program": "VASP 6.6.1, with our DFT code for the band edges and the permittivity, and pydefect 0.10.1 for the correction", "known_error": "Where two crystals' limits differed by 0.75 eV or more, the one with the lower value had reached the higher measured carrier density in 26 of 26 p-type pairs, mostly against three oxides, and 36 of 47 n-type ones, and in wide gaps the limits can be too hopeful by 0.7 eV or more."}, "notes": ["The limits are from vacancies of Sr, Zr and O; interstitial Sr, Zr and O; the antisites O on Sr, O on Zr, Sr on O, Zr on O, Zr on Sr and Sr on Zr. Net charges are in brackets, with any spin. With its electrons paired, each is taken at its usual charges, or, if it has none, at growing charges of both signs, up to one that is too great for it, and beyond 4 only as far as its ions' full charges lead. Unpaired electrons are tried where one of those states has a level for them. A listed state needn't be the defect's stable one anywhere in the gap, and at a high charge may include carriers that the host traps beside it. The supercell has 65 atoms, and its images lie 10.0 Å apart. There, at one mean-value k-point, away from Γ, VASP relaxed 104 defect structures with PBEsol, and then, with r²SCAN, each defect's best at each charge that it held. A relaxation stops, often at its first step in the second functional, once it is predicted to gain under 4 meV more in the first or 8 meV in the second, and that gain is counted. One that runs out of steps may have up to 50 meV left. The size correction (after Kumagai and Oba) uses a static permittivity of 9.8 to 19.8 by axis.", "A limit is the Fermi level at which the first of these native defects costs nothing, and says nothing of whether a dopant dissolves or is shallow.", "The remaining notes are on the crystal's structure and ground state.", "The gap in r²SCAN is typically 20 to 30% too narrow, by our tests."], "caution": "Some of these results are doubtful; see the notes after them.", "structure": {"cell": {"a": 11.857, "b": 6.581, "c": 5.492, "beta": 110.93}, "sites": [["Sr", "4i", 0.2801, 0, 0.842], ["Zr", "2a", 0, 0, 0], ["Zr", "4h", 0, 0.2631, 0.5], ["O", "4i", 0.0966, 0, 0.4079], ["O", "4i", 0.3972, 0, 0.5465], ["O", "8j", 0.1037, 0.2163, 0.8916]], "relaxed_in": "r²SCAN", "starting_structure": "a guess, made by putting other elements into a structure that a learned potential had relaxed, and scaling its cell"}, "values": {"host_band_gap_eV": 5.5, "p_type_limit_above_valence_band_eV": 1.59, "n_type_limit_below_conduction_band_eV": -0.11, "growth_for_these_limits": "the best for each doping", "are_only_lower_bounds": true}, "ground_state": {"method": "r²SCAN", "program": "our DFT code", "energy_above_hull_meV_per_atom": 62, "magnetic_order": "none"}, "notes_on_the_results": {"notes": ["Aligned by the mean electrostatic potential, HSE06's valence-band top lies 0.73 eV below r²SCAN's, and its conduction-band bottom 0.35 eV above r²SCAN's, whose gap is 4.42 eV with the supercell's settings. HSE06 can make a gap this wide too narrow, and both limits too hopeful. In our tests the limits were up to 0.7 eV too hopeful in main-group oxides and nitrides, and the gaps fell shortest in salts, while those of titanates and a tantalate were about right. The chemical potentials are bounded by the crystal's competing phases, calculated in our DFT code with r²SCAN at 0 K, and by O₂ at 1000 K and 1 bar, with free energies from CODATA and the NIST-JANAF tables. Any lower form of its own formula is ignored. These energies put the crystal 62 meV per atom above its competing phases of other formulas, so it is taken as level with them, which narrows the chemical potentials' range or fixes them. No growth is in equilibrium with so unstable a crystal. Its own atoms' chemical potentials are on average 0.06 eV higher than those that are used, and one element's may be many times that, which could shift a limit either way.", "p-type limit: 1.59 eV, counted from the valence-band top into the gap. With the Fermi level there, Zr on Sr (2+) costs nothing. This is with chemical potentials, counted from the elements at 0 K, of −5.61 eV for Sr, −9.05 eV for Zr and −1.10 eV for O, in equilibrium with O₂ gas at 1000 K and 1 bar, solid SrZrO₃ from the Materials Project and solid Sr₂Zr₇O₁₆ from the Materials Project.", "In that growth, with the Fermi level at the valence-band top, the formation energies, in the order in which the donors would pin it, are −3.18 eV for Zr on Sr (2+), −4.80 eV for interstitial Zr (4+), −2.01 eV for the O vacancy (2+), −2.90 eV for Sr on O (4+), −1.44 eV for interstitial Sr (2+), −4.22 eV for Zr on O (6+), −2.12 eV for Zr on O (5+, spin 1/2), −1.08 eV for interstitial Zr (3+, spin 1/2), −0.03 eV for Sr on O (3+, spin 1/2), 0.93 eV for Zr on O (4+), 2.95 eV for O on Sr (3+, spin 1/2), 1.42 eV for the O vacancy (+, spin 1/2), 4.62 eV for Zr on O (3+, spin 1/2), 3.45 eV for O on Sr (2+, spin 1), 3.89 eV for Sr on O (2+), 1.99 eV for Zr on Sr (+, spin 1/2), 4.68 eV for O on Zr (2+, spin 1), 4.31 eV for O on Sr (+, spin 1/2), 8.95 eV for Zr on O (2+, spin 1), 5.94 eV for O on Zr (+, spin 1/2) and 13.44 eV for Zr on O (+, spin 1/2). Zr on Sr (2+) has 6 O at 2.10 to 2.43 Å, where Sr had 6 O at 2.47 to 2.62 Å.", "n-type limit: −0.11 eV, counted from the conduction-band bottom into the gap, and so inside the band. Only with the Fermi level there would interstitial O (2−) cost nothing. In a gap this wide, the error in that edge leaves it open whether n-type doping is hindered. This is with chemical potentials, counted from the elements at 0 K, of −1.27 eV for Sr, −0.37 eV for Zr and −5.44 eV for O, in equilibrium with solid SrZrO₃ from the Materials Project, solid Sr₂Zr₇O₁₆ from the Materials Project and solid ZrO (structure by analogy). The limit depends on how stable solid ZrO really is, for which only a predicted structure was used.", "In that growth, with the Fermi level at the conduction-band bottom, the formation energies, in the order in which the acceptors would pin it, are 0.22 eV for interstitial O (2−), 0.36 eV for Sr on Zr (2−), 0.87 eV for the Zr vacancy (4−), 0.87 eV for the Sr vacancy (2−), 4.21 eV for O on Zr (6−), 2.82 eV for O on Sr (4−), 5.82 eV for O on Zr (5−, spin 1/2), 4.97 eV for Zr on O (4−), 4.17 eV for the Zr vacancy (3−, spin 1/2), 4.51 eV for Zr on O (3−, spin 1/2), 6.50 eV for O on Zr (4−), 5.27 eV for O on Sr (3−, spin 1/2), 3.70 eV for Zr on O (2−), 9.18 eV for O on Zr (3−, spin 1/2), 3.31 eV for interstitial O (−, spin 1/2), 6.95 eV for O on Sr (2−), 3.91 eV for Zr on O (−, spin 1/2), 4.70 eV for Sr on Zr (−, spin 1/2), 12.30 eV for O on Zr (2−), 11.09 eV for O on Sr (−, spin 1/2) and 16.01 eV for O on Zr (−, spin 1/2). Where a defect costs more at a greater charge, by these energies it never takes that charge with the Fermi level in the gap. Interstitial O (2−) has 2 Zr at 2.00 to 2.11 Å, 1 O at 2.42 Å and 2 Sr at 2.54 to 2.60 Å, and one O atom has moved 1.4 Å away from it.", "O on Sr (4+), O on Zr (4+) and O on Zr (3+) are left out, since each doesn't hold that charge here, and takes electrons from the valence band or from distant atoms. Sr on O (2−) and Sr on O (−) are left out, since each doesn't hold that charge here, and gives electrons to the conduction band or to distant atoms. Whether a defect holds a charge was tested only in PBEsol or r²SCAN, so a state that is left out might be held with the Fermi level between r²SCAN's band edge and HSE06's. The n-type limit lies beyond r²SCAN's own band edge, so such a state could pin the Fermi level sooner. A hole or an electron in a wide orbital that is made of a band's own states is taken to move with that band's edge from r²SCAN to HSE06. The formation energies above include that change, which is 0.35 eV for Zr on Sr (+, spin 1/2).", "A self-trapped electron in the perfect crystal, which isn't counted here, costs nothing with the Fermi level 0.35 eV below the conduction-band bottom, so by this method it pins the Fermi level there first."]}, "run_times": {"this_property": ["Our DFT code, r²SCAN single point (13 atoms, 48 k-points): 6 s on 4 vCPUs (AMD EPYC).", "Our DFT code, HSE06 single point with band energies (13 atoms, 30 k-points, bands at 6 k-points): 82 s on 16 vCPUs (AMD EPYC).", "Our DFT code, r²SCAN single point with band energies (13 atoms, 100 k-points, bands at 4 k-points): 10 s on 4 vCPUs (AMD EPYC).", "Our DFT code, r²SCAN DFPT Γ-point phonons, permittivity and Born charges with their ground state (13 atoms, 48 k-points, further k-points of its own for the field's response): 20 s on 16 vCPUs (AMD EPYC).", "pydefect, finite-size charge corrections, 151 runs: 2 to 3 s each on 4 vCPUs, summing to 5.5 min.", "Its runs, timed or not, include those on the perfect crystal, and any on an element, but not those behind its hull of competing phases."]}}